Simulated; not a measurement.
{"formula": "MoC4O4F6", "space_group": "P-1", "property": "magnetic ground state among collinear orders", "method": {"name": "r²SCAN+U+rVV10 (U = 2.7 eV on Mo)", "program": "dft", "known_error": "On oxides and halides with a U in our tests, it told rightly whether a magnet has a net moment or is an antiferromagnet in 158 of 184, missed measured ordered moments by 0.3 μB on average, and gave an order to 10 of 11 that really have none. Its competing phases and elements may have used any of our builds. Put on one zero, their energies agreed within 0.13 meV per atom in nine of ten, but about one magnetic run in fifty ended in another state."}, "notes": ["The moments are spins alone, and a site's is that within a sphere whose radius is about 0.4 of its atom's shortest bond. That holds only a third to three quarters of a 4d or 5d ion's spin."], "caution": "Some of these results are doubtful; see the notes after them.", "structure": {"cell": {"a": 5.689, "b": 7.86, "c": 8.693, "alpha": 85.79, "beta": 83.55, "gamma": 79.98}, "sites": [["Mo", "2i", 0.1737, 0.076, 0.4498], ["C", "2i", 0.0344, 0.8498, 0.2287], ["C", "2i", 0.0403, 0.7701, 0.071], ["C", "2i", 0.3031, 0.7342, 0.6278], ["C", "2i", 0.4825, 0.5956, 0.7084], ["O", "2i", 0.0872, 0.7201, 0.6426], ["O", "2i", 0.1266, 0.1886, 0.6702], ["O", "2i", 0.1892, 0.9422, 0.2417], ["O", "2i", 0.398, 0.8554, 0.5557], ["F", "2i", 0.1379, 0.6024, 0.0817], ["F", "2i", 0.1734, 0.8482, 0.9593], ["F", "2i", 0.1794, 0.2171, 0.9717], ["F", "2i", 0.3416, 0.4764, 0.3964], ["F", "2i", 0.3804, 0.4713, 0.7838], ["F", "2i", 0.413, 0.3259, 0.1925]], "relaxed_in": "r²SCAN+U+rVV10 (U = 2.7 eV on Mo)", "starting_structure": "a measured one from the Crystallography Open Database"}, "values": {"magnetic_order": "antiferromagnetic", "kind_of_order_is_decided_in_this_method": true, "net_moment_μB_per_formula_unit": 0.0, "site_moments_μB": {"Mo": [1.92, -1.92]}, "list_of_orders_from_another_structure_or_filling": [{"order": "spins opposed in all of the Mo–Mo pairs at 2.52 Å, none at 3.87 Å, all at 6.71 Å and none at 8.35 Å", "energy_meV_per_magnetic_atom": -650}, {"order": "the ground state's order (spins opposed in all of the Mo–Mo pairs at 2.52 Å, none at 3.87 Å, all at 6.71 Å and all at 8.35 Å)", "energy_meV_per_magnetic_atom": -650}, {"order": "spins opposed in all of the Mo–Mo pairs at 2.52 Å, all at 3.87 Å, none at 6.71 Å and none at 8.35 Å", "energy_meV_per_magnetic_atom": -648}, {"order": "spins opposed in all of the Mo–Mo pairs at 2.52 Å, all at 3.87 Å, all at 6.71 Å and all at 8.35 Å", "energy_meV_per_magnetic_atom": -648}, {"order": "parallel spins", "energy_meV_per_magnetic_atom": 0}]}, "ground_state": {"method": "r²SCAN+U+rVV10", "program": "dft", "energy_above_hull_meV_per_atom": 277}, "notes_on_the_results": {"notes": ["By their coarse meshes of k-points, the list's energies can be several meV off.", "The runs in the list of orders had another structure, spin state or filling of the orbitals than the ground state, so their energies don't measure the coupling of its spins.", "Its volume ends 6% smaller than in the measured structure from which it began. The calculation leaves out thermal and zero-point expansion.", "Spins are opposed in all of the Mo–Mo pairs at 2.52 Å. The spins form (1 0 −1) layers 2.0 to 2.5 Å apart, two up and two down.", "This is the lowest state found from 27 collinear starts. The list's distances and energies, per Mo, are from rougher runs with fewer k-points, on one structure close to the final one. With the two compared states relaxed and with the full k-points, this state lies 534 meV per Mo below parallel spins. The list leaves out further states, from 0.0 up.", "Parallel spins gain 302 meV per Mo when they are relaxed from the opposed order's symmetrised structure, with the net moment held at 6 μB in the primitive cell, instead of the 2.0 that they had reached freely. That shifts atoms by up to 0.22 Å, and the gain includes any tilts or other moves that come with it. The comparison of the orders is with that state.", "The gap in r²SCAN+U+rVV10 may be too narrow, but a U on Mo or W can also open a gap in a crystal that is really a metal.", "A U works against bonds between atoms of Mo or W, and favours moments in their place: in our tests with r²SCAN, it removed the pairs of MoO₂'s measured structure, and took the real La₂Mo₂O₇ from 9 to 67 meV per atom above the hull. This crystal has such bonds, so its energy above the hull is probably too high. Here such atoms have moments and lie near enough to bond, so those moments, the structure and any gap may be false."]}}